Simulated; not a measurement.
{"formula": "HoAgPb", "space_group": "P6_3mc", "property": "Seebeck coefficient against doping and temperature", "of": {"carriers": "electrons"}, "method": {"name": "Boltzmann equation at a constant relaxation time, on HSE06's bands without spin–orbit coupling, as our own script fitted them to its levels and r²SCAN's", "program": "Our DFT code and BoltzTraP2 26.3.1", "known_error": "In our tests on five undoped semimetals at 300 K, it had the wrong sign in two, and missed the measured coefficients by 8 to 79 μV/K, while it gave another, Fe₂VAl, a false gap of about 1 eV. In later tests with our DFT code on ScAs and WSi₂, whose bands overlap by over 1 eV, it had the right signs, and missed their small coefficients by up to 7 μV/K. Our only test on a doped crystal whose bands overlap by over 0.1 eV in r²SCAN was Cu₃SbSe₄, which is really a semiconductor, and there it missed measured coefficients by up to 370 μV/K. Those tests were with spin–orbit coupling."}, "notes": ["Each mass is that of one parabolic band with as many electrons and the same conductivity or Seebeck coefficient. Those are of the electrons alone, and count the undoped crystal's own among them.", "The values without an axis are for grains of all orientations side by side.", "While one sign of carrier conducts, the coefficient depends on how the relaxation time changes with energy, and not on its length. The second set of values has scattering in proportion to the density of states, which in doped crystals missed measurements by more, nearly always falling short, and sometimes had the wrong sign. Among undoped semimetals it had the measured sign in CoSi, NbP, NbAs, TaAs and ScAs, but on r²SCAN's bands not in Fe₂VAl.", "Doping only moves the Fermi level in the static crystal's bands, which is crude at 10²¹ per cm³. Phonon drag and polarons are left out, and whether the crystal can be so doped or so heated isn't calculated.", "The remaining notes are on the crystal's structure and ground state.", "Ho is calculated as trivalent, with its 4f electrons held in the core, so their moment and levels are left out. Its PAW file is pslibrary's, regenerated with an added f projector that was set by agreement with VASP.", "The ground state's values with spin–orbit coupling are our DFT code's without it, plus the changes that VASP finds in r²SCAN, since our DFT code can't add it with our PAW files that hold 4f electrons in the core."], "caution": "Some of these results are doubtful; see the notes after them.", "values": {"seebeck_coefficient_microvolt_per_K": null}, "structure": {"cell": {"a": 4.753, "c": 7.481}, "sites": [["Ho", "2a", 0, 0, 0], ["Ag", "2b", "1/3", "2/3", 0.1788], ["Pb", "2b", "1/3", "2/3", 0.7802]], "relaxed_in": "r²SCAN", "starting_structure": "a calculated one from the Materials Project"}, "ground_state": {"method": "r²SCAN", "program": "our DFT code", "energy_above_hull_meV_per_atom": 0, "magnetic_order_without_4f_moments": "none"}, "notes_on_the_results": {"notes": ["The fit to HSE06's levels misses by more than our check allows. So the figures are only a guide, and aren't counted as this crystal's values.", "The bands are r²SCAN's, corrected by a fit to HSE06's own levels at 98 k-points. Near the edges the fit misses a point that is left out of it by about 49 meV, on average.", "The bands have an overlap of 1.07 eV, against an overlap of 0.96 eV in r²SCAN. A narrow gap or an overlap can change much with the method, and these results with it. The 4f electrons of Ho are held in the core. That leaves out their moments, which would scatter the carriers, and their levels, which may lie in the gap and trap them.", "Within 0.3 eV of their bottom, the conduction bands have minima at M (3 valleys). Valleys with a barrier of under 15 meV between them count as one.", "These bands leave out spin–orbit coupling, which our DFT code can't give with the PAW files that we made to hold 4f in the core. It would change the coefficient wherever it splits or moves a band's edge. In VASP's r²SCAN, the bands have an overlap of 0.93 eV with it, and an overlap of 0.96 eV without.", "BoltzTraP2 interpolated the bands from 665 k-points that symmetry leaves distinct, and misses further points in and around the overlap by about 3 meV.", "If the real crystal has a gap, even HSE06 may leave it too narrow or closed, since the structure was relaxed without one, which can move the bonds that set it.", "The undoped crystal's own electrons and holes change the coefficient by 10 μV/K or more up to 10²¹ per cm³ at 300 K, up to 10²¹ at 600 K and up to 10²¹ at 900 K, and the second set's often at heavier doping and lower temperature too. Those values hang on the overlap, and on giving electrons and holes the same relaxation time.", "The undoped values hang on the overlap, and the coefficient above all on the assumption that electrons and holes have the same relaxation time. At 300, 600 and 900 K the two sets disagree even in its sign, so the bands alone don't settle it.", "The highest power factor is sought among the dopings of 10¹⁷ to 10²¹ per cm³ that give the coefficient the carriers' own sign, and leave the Fermi level within 0.5 eV of the overlap. At 600 and 900 K it is still rising at one of those limits. At 300, 600 and 900 K its coefficient is under 100 μV/K in size, so the carriers' own conduction of heat would leave a poor thermoelectric.", "The remaining notes are on the crystal's structure and ground state.", "Learned potentials relaxed some other structures of this formula and put them higher, and DFT didn't calculate them, so one may still be lower."]}, "run_times": {"this_property": ["Our DFT code, r²SCAN single point with band energies, 5 runs (6 atoms, 486 k-points): from 14 s (bands at 10 k-points) to 29 s (bands at 171 k-points) on 4 vCPUs (AMD EPYC), summing to 92 s.", "Our DFT code, r²SCAN single point with band energies, 2 runs (6 atoms, 486 k-points, bands at 245 k-points): 8 to 13 s each on 16 vCPUs (AMD EPYC).", "Gaussian-process model of a hybrid's correction to the bands, 5 runs: 1 to 2 s each on 4 vCPUs (AMD EPYC), summing to 9 s.", "Our DFT code, HSE06 single point with band energies, 4 runs (6 atoms, 75 k-points, light settings): from 2.0 min (bands at 20 k-points) to 3.1 min (bands at 28 k-points) on 16 vCPUs (AMD EPYC), summing to 11 min.", "BoltzTraP2, band interpolation and Boltzmann transport (6 atoms, 11 bands, 665 irreducible k-points): 26 s on 4 vCPUs (AMD EPYC).", "BoltzTraP2, band interpolation and search for valleys (6 atoms, 11 bands, 665 irreducible k-points): 22 s on 4 vCPUs (AMD EPYC).", "Together these used 3.1 vCPU-hours."]}}